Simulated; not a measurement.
{"formula": "ErAgW2O8", "space_group": "C2/m", "property": "effective masses", "method": {"name": "r²SCAN without spin–orbit coupling or phonons, as the bare bands' conductivity masses, averaged over each edge's carriers at 300 K", "program": "Our DFT code and BoltzTraP2 26.3.1"}, "notes": ["A carrier's mass is the harmonic mean over directions.", "The distance to the next band is the least at one k-point, among the states within 0.1 eV of the edge.", "Spin–orbit coupling on its heavy atoms can change the masses markedly.", "Real 4f levels, which are left out, can lie within the gap, and then take the place of a band edge.", "Values are capped at 50 mₑ. A heavier mass is only rough, and the interpolation's noise can make it far too light.", "Coordinates of k are in the reciprocal axes of the conventional cell.", "The remaining notes are on the crystal's structure and ground state.", "Er is calculated as trivalent, with its 4f electrons held in the core, so their moment and levels are left out. Its PAW file is pslibrary's, regenerated with an added f projector that was set by agreement with VASP.", "r²SCAN puts Cu's and Ag's filled d levels too high, so such a compound's gap is typically 0.8 to 1.5 eV too narrow, and can close.", "With spin–orbit coupling a gap in r²SCAN is usually too narrow, so it needn't be nearer the real one than the gap without.", "The ground state's values with spin–orbit coupling are our DFT code's without it, plus the changes that VASP finds in r²SCAN, since our DFT code can't add it with our PAW files that hold 4f electrons in the core."], "caution": "Some of these results are doubtful; see the notes after them.", "values": {"electron_mass_mₑ": 2.7, "electron_masses_by_direction_mₑ": {"at 3° from the normal to the bc plane": 1.8, "at 3° from c": 3.2, "along b": 4.2}, "electron_density_of_states_mass_mₑ": 5.8, "effective_density_of_conduction_states_at_300_K_per_cm3": 3.5e+20, "conduction_bottom_at": "near k = (0, 0.4, 0)", "distance_to_the_next_conduction_band_eV": 0.07, "hole_mass_mₑ": 3.1, "hole_masses_by_direction_mₑ": {"at 14° from the normal to the bc plane": 1.2, "at 14° from c": 6.2, "along b": "over 50"}, "hole_density_of_states_mass_mₑ": 5.8, "effective_density_of_valence_states_at_300_K_per_cm3": 3.5e+20, "valence_top_at": "Γ", "distance_to_the_next_valence_band_eV": 0.08}, "structure": {"cell": {"a": 9.808, "b": 10.652, "c": 7.18, "beta": 126.99}, "sites": [["Ag", "4i", 0.1818, 0, 0.5169], ["Er", "4g", 0, 0.193, 0], ["W", "4h", 0, 0.3325, 0.5], ["W", "4i", 0.2938, 0, 0.0305], ["O", "4i", 0.0591, 0, 0.8686], ["O", "4i", 0.4774, 0, 0.6617], ["O", "8j", 0.0477, 0.2324, 0.3495], ["O", "8j", 0.1697, 0.3691, 0.088], ["O", "8j", 0.2266, 0.3747, 0.7537]], "relaxed_in": "r²SCAN", "starting_structure": "a measured one from the Crystallography Open Database"}, "ground_state": {"method": "r²SCAN", "program": "our DFT code", "energy_above_hull_meV_per_atom": 0, "magnetic_order_without_4f_moments": "none"}, "notes_on_the_results": {"notes": ["The valence band comes within 0.02 eV of its top at a point near k = (0, 0.4, 0) too.", "Holes, whose edge lies at Γ: 1.24 mₑ at 14° from the normal to the bc plane, 6.20 at 14° from c and 94 along b, with a harmonic mean of 3.07. Their band comes within 0.02 eV of that edge at a point near k = (0, 0.4, 0), where the gap counts as direct. Their density-of-states mass, with all bands and valleys, is 5.85 mₑ. At the edge's own wavevector, the next band lies 0.24 eV lower. Among the states within 0.1 eV of the edge, that vertical distance falls to about 0.08 eV.", "The remaining notes are on the crystal's structure and ground state.", "The ground state's band edges weren't searched for again with spin–orbit coupling, so its gap with that may be too wide."], "on_the_method": {"known_error": "We have no test on bands as narrow as its holes', whose masses depend strongly on the functional, and whose real carriers often hop as small polarons."}}, "run_times": {"this_property": ["Our DFT code, r²SCAN single point with band energies, 5 runs (24 atoms, 36 k-points): from 10 s (bands at 54 k-points) to 28 s (bands at 320 k-points) on 16 vCPUs (AMD EPYC), summing to 1.8 min.", "Our DFT code, r²SCAN single point with band energies, 2 runs (24 atoms, 36 k-points): 15 s (bands at 1 k-point) and 17 s (bands at 10 k-points) on 4 vCPUs (AMD EPYC).", "BoltzTraP2, band interpolation and Boltzmann transport (24 atoms, 9 bands, 584 irreducible k-points): 22 s on 4 vCPUs (Intel Xeon).", "Together these used 32 vCPU-minutes."]}}